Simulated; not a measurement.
{"fragment": "Al(CH3)Cl", "formula": "AlCH3Cl", "face": "CoAl(110)", "about": "Part of a network of reactions for the thermal atomic layer deposition of CoAl on itself. The slab was cut from the crystal at rev-vdW-DF2's lattice (a = 2.839 Å), and is 6.2 Å thick, with its lowest 50% of atoms held and Al and Co outermost. It's the face that NiAl and RhAl have lowest in rev-vdW-DF2, and its surface energy is 5% above that of CoAl's own lowest, (210), at the middle of the film's range of chemical potentials. In rev-vdW-DF2's tests of this slab with Cl, CO and an adatom, a finer k-mesh than the energies' moved an energy of adsorption by up to 0.02 eV (0.8%), a wider cell (where the site was the same) by 0.006 eV (0.3%), and more held layers by 0.04 eV (1.9%), where the percentages are of those energies' mean size. The clean slab has no moment in rev-vdW-DF2, but r²SCAN+rVV10 has a magnetic state that is 41 meV an atom lower, which isn't used.", "method": "Plane-wave PAW DFT. rev-vdW-DF2 made the structures and vibrations, from starts that learned potentials proposed, and r²SCAN+rVV10, optB88-vdW and RPBE are single points on those structures. optB88-vdW is close kin to rev-vdW-DF2, so their agreement shows little, and RPBE has no dispersion, so it binds large fragments too weakly. A star marks what is adsorbed. Each fragment is alone in its cell on a clean face, where a film that grows is crowded and rough. Energies are electronic, with no zero-point energy unless they say so. The slab is Al32Co32, with its lowest 32 atoms held, in a cell of 0.91 nm² by 25 Å, with a dipole correction. Its k-mesh is 2×2 shifted for structures and 3×3 shifted for energies, which are extrapolated from a Gaussian smearing of 0.2 eV. Each energy had a search for lower electronic states. rev-vdW-DF2's also tested for a magnet, and the other methods have spin only where it found one. Free molecules and solids were relaxed in rev-vdW-DF2 too, in cells and meshes of their own, and each method has one cutoff for them and the slab. Atoms count as bonded within 1.22 times the sum of their covalent radii plus 0.1 Å, and hollows of different stacking aren't told apart. Wavenumbers are with the slab held still, so by the reduced mass the stretch of a bond to one of its atoms is too low, by up to about half where that atom is much the lighter.", "search": "The learned potential PET-MAD relaxed 112 starts, which were made by docking it at random sites. It then tried 64 changes to the lowest. Another learned potential relaxed 144 more starts. DFT relaxed 4 of the proposed structures.", "known_errors": ["Against 9 binding energies of H, O and small molecules on Ru, Rh and Ir, derived from measurements, the mean absolute error was 0.33 eV (29% of the mean size) in rev-vdW-DF2, 0.49 (43%) in r²SCAN+rVV10, 0.33 (29%) in optB88-vdW and 0.29 (25%) in RPBE. In rev-vdW-DF2, all of them were too strong. RPBE's error is mostly that of NH₃ and two alkanes, which it binds too weakly or not at all. In rev-vdW-DF2, 7 differences between them of over 0.2 eV (0.61 on average) were 25% off, and 100% had the right sign. So rev-vdW-DF2 missed our pass mark (0.2 eV and 25%, with differences under 50% off and 85% right in sign). Trends between faces are barely tested. No measured case had a halogen, a precursor or a large ligand, or was on Mo or a compound.", "In all 26 whole reactions that were checked against tabulated enthalpies (of metal halides, carbonyls and RuO₄), all four methods put the way from the gaseous precursor to the film too far uphill, by a mean 1.6 to 1.9 eV a molecule (47% to 57% of the mean size). Their spread doesn't show this error, and how it's shared among the steps is unknown.", "A random 75 early fragments were searched again, about three times as hard and from another seed. In rev-vdW-DF2 that found a state over 0.1 eV lower (3% of a mean formation energy) in 6 of them, by at most 0.8 eV. The larger ones among them had had about 50 to 65 starts on PET-MAD, where later ones have 112."], "first_starts_that_became_something_else_on_PET-MAD": {"Al(CH3)* + Cl*": 32, "AlCl* + CH3*": 7}, "formation_energy_eV": {"reaction": "Al(solid) + CH4(g) + HCl(g) → Al(CH3)Cl* + H2(g)", "rev-vdW-DF2": -2.17, "r²SCAN+rVV10": -2.37, "optB88-vdW": -2.32, "RPBE": -1.46, "range": "0.91 eV, 44% of their mean size (0.20 eV without RPBE)", "signs": "agree"}, "in_rev-vdW-DF2": {"bonded": "Al to 2 Al and 1 Co; Cl to 1 Co", "bonds_to_the_slab_Å": {"Al1–Co(s)": [2.26], "Al1–Al(s)": [3.03, 3.04], "Cl6–Co(s)": [2.4]}, "own_bonds_Å": {"Al1–C2": 1.96, "C2–H3": 1.1, "C2–H4": 1.1, "C2–H5": 1.1, "Al1–Cl6": 2.29}, "bader_charge_e": 0.52, "bader_charges_e": {"Al1": 1.95, "C2": -0.72, "H3": 0.01, "H4": 0.01, "H5": 0.01, "Cl6": -0.74}, "work_function_eV": {"clean": 5.0, "with_it": 4.83}, "d_band_centre_of_the_bonded_atoms_when_clean_eV": -0.72, "largest_move_of_a_slab_atom_Å": 0.14, "wavenumbers_cm-1": "22 51 57 76 112 158 175 246 324 613 638 664 1164 1392 1395 2929 3007 3021", "poses_and_their_eV_above_it_on_the_structures_mesh": [["Al to 2 Al and 1 Co; Cl to 1 Co", 0.0], ["Al to 2 Al and 2 Co; Cl to 1 Al", 0.08], ["Al to 2 Al and 1 Co; Cl to 1 Co", 0.11], ["Al to 2 Al and 2 Co; C to 1 Co", 0.31]], "structure_Å": "Al1 0.00 0.00 2.01; C2 0.47 0.65 3.80; H3 1.15 1.51 3.73; H4 -0.43 0.95 4.35; H5 0.96 -0.15 4.38; Cl6 -1.32 -1.85 2.34; Al(s) -2.14 0.53 -0.07; Al(s) 1.20 -1.84 -0.07; Co(s) 0.33 0.47 -0.17; Co(s) -1.31 -1.84 -0.06"}, "run_times": ["a search for a fragment's poses with the learned potential PET-MAD (70 atoms): 435 s on 16 vCPUs (AMD EPYC).", "relaxations with a learned potential, and not DFT (70 atoms): 17 s on one shared H100.", "rev-vdW-DF2 relaxation of a slab, 5 runs (64 to 70 atoms): 17 to 118 s each on 16 vCPUs (AMD EPYC).", "rev-vdW-DF2 single point on a slab, with a search for lower electronic states, 4 runs (64 to 70 atoms): 11 to 440 s each on 16 vCPUs (AMD EPYC).", "r²SCAN+rVV10 single point on a slab, with a search for lower electronic states, 2 runs (64 to 70 atoms): 66 to 148 s each on 16 vCPUs (AMD EPYC).", "optB88-vdW single point on a slab, with a search for lower electronic states, 2 runs (64 to 70 atoms): 23 to 57 s each on 16 vCPUs (AMD EPYC).", "RPBE single point on a slab, with a search for lower electronic states, 2 runs (64 to 70 atoms): 18 to 38 s each on 16 vCPUs (AMD EPYC).", "rev-vdW-DF2 force constants of an adsorbate by finite differences in the DFT code (70 atoms): 494 s on 16 vCPUs (AMD EPYC)."]}